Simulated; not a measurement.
{"formula": "Sr2Zn2As3", "space_group": "C2/m", "property": "point defect", "of": {"defect": "Te on As's site", "site": ["As", "4i", 0.3498, 0, 0.7059]}, "method": {"name": "HSE06 supercell at one k-point, with the atoms held where r²SCAN left them after a search in PBEsol, and corrected for its size", "program": "VASP 6.6.1, with our DFT code for the band gap and the permittivities, and pydefect 0.10.1 for the correction", "known_error": "Twenty donors' levels were 0.13 eV from measured ones on average, but the eight deeper than 0.1 eV were 0.3 off and the worst 1.2."}, "notes": ["Charges from +1 to −1 were calculated, in a supercell of 56 atoms whose images lie 10.4 Å apart. There, at one mean-value k-point, away from Γ, VASP relaxed twelve defect structures with PBEsol, and then, with r²SCAN, the best at each charge that the defect held. A relaxation stops, often at its first step in the second functional, once it is predicted to gain under 4 meV more in the first or 8 meV in the second, and that gain is counted. One that runs out of steps may have up to 50 meV left. The size correction (after Kumagai and Oba) uses a static permittivity of 16.5 to 18.8 by axis, from our DFT code's perturbation theory with r²SCAN. That functional gives this crystal a direct gap of only 0.40 eV, so the permittivity is a rough one, from a coarse k-mesh that avoids the points of high symmetry. Of three sites it is on the one that is lowest at a charge of +1, by 0.35 and 0.44 eV in PBEsol. Its other charges were started only there, and on another site its levels may differ.", "Only the nearest neighbours are listed, so longer bonds may be left out.", "A shallow level's depth isn't the hybrid's own, since the model takes its mass and permittivity from the study in r²SCAN."], "caution": "Some of these results are doubtful; see the notes after them.", "values": {"host_band_gap_eV": 0.65, "stable_charges": [1, 0], "transition_levels": [{"charges": "+1/0", "above_valence_band_eV": 0.64, "below_conduction_band_eV": 0.01, "kind": "shallow donor"}]}, "structure": {"cell": {"a": 16.28, "b": 4.28, "c": 11.967, "beta": 126.31}, "sites": [["Sr", "4i", 0.1069, 0, 0.4505], ["Sr", "4i", 0.2337, 0, 0.8369], ["Zn", "4i", 0.0879, 0, 0.1493], ["Zn", "4i", 0.4618, 0, 0.187], ["As", "4i", 0.109, 0, 0.9563], ["As", "4i", 0.3498, 0, 0.7059], ["As", "4i", 0.4252, 0, 0.3751]], "relaxed_in": "r²SCAN", "starting_structure": "a measured one from the Crystallography Open Database"}, "ground_state": {"method": "r²SCAN", "program": "our DFT code", "energy_above_hull_meV_per_atom": 0, "magnetic_order": "none"}, "notes_on_the_results": {"notes": ["VASP then ran HSE06 on two of the defect's structures and on the perfect cell, with the atoms held. Those are the states that were stable in r²SCAN or might become so, and the hybrid hasn't tested any other charge. The valence-band top is the perfect cell's highest level, moved by r²SCAN's step from its k-point to the true top, and the gap of 0.7 eV is HSE06's by our DFT code.", "As the Fermi level rises through the gap, the defect's charge goes from +1 to 0. (+1/0) is shallow: no deeper state of its electron was found, and a hydrogen-like model with a calculated band mass of 0.23 free-electron masses binds it by roughly 0.01 eV. No negative state was found to be stable in the gap.", "Counting from the valence-band top, the study from r²SCAN's energies, in the same gap, has (+1/0) shallow, about 0.01 eV from the conduction-band bottom by a hydrogen-like model.", "At a charge of +1, it has 3 Zn at 2.77 to 2.85 Å and 4 Sr at 3.18 to 3.36 Å, where As had 3 Zn at 2.53 to 2.56 Å and 4 Sr at 3.09 to 3.27 Å.", "In HSE06 some of the charge is in a band at a charge of 0, so that state is left out.", "At a charge of −1 the extra electrons spread widely from each of the search's usual starting structures that settled in PBEsol, whose conduction band lies too low. So four distorted starting structures were relaxed again at a k-point where that band lies 0.26 eV higher. None gave a settled structure with those electrons localised in the gap. A DX centre isn't ruled out.", "These further numbers aren't settled. A state at a charge of 0 isn't counted, since some of the charge is in a band. If it is counted, then by HSE06's own states, at +1 and 0, (+1/0) lies 0.13 eV inside the conduction band. The energy of so spread an electron depends on the cell. At its one k-point, the perfect crystal's lowest empty level lies 0.43 eV above the conduction-band bottom, and the electron gains up to 0.10 eV by exchange with itself.", "The remaining notes are on the crystal's structure and ground state.", "In r²SCAN, a gap as narrow as this crystal's is often half the real one, or less."]}, "run_times": {"this_property": ["Our DFT code, r²SCAN single point (14 atoms, 36 k-points): 15 s on 4 vCPUs (AMD EPYC).", "Our DFT code, HSE06 single point with band energies (14 atoms, 54 k-points, bands at 6 k-points): 5.1 min on 16 vCPUs (AMD EPYC).", "Our DFT code, r²SCAN single point with band energies (14 atoms, 81 k-points, bands at 4 k-points): 19 s on 4 vCPUs (AMD EPYC).", "Our DFT code, r²SCAN DFPT permittivity and Born charges with their ground state (14 atoms, 30 k-points): 3.9 min on 16 vCPUs (AMD EPYC).", "Our DFT code, r²SCAN DFPT Γ-point phonons with their ground state (14 atoms, 30 k-points): 14 min on 16 vCPUs (AMD EPYC).", "pydefect, finite-size charge corrections, 12 runs: 2 to 3 s each on 4 vCPUs, summing to 25 s.", "Its runs, timed or not, include those on the perfect crystal, and the semilocal search for the defect's structures."]}}